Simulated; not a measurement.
{"formula": "HfPd6Ag", "space_group": "P4/mmm", "property": "relaxed structure and formation energy", "method": {"name": "r²SCAN", "program": "dft", "known_error": "On alloys and other crystals with few anions or none in our tests, it missed measured formation enthalpies by 0.05 eV per atom and volumes by 1.5% on average. Its competing phases and elements may have used any of our builds. Put on one zero, their energies agreed within 0.13 meV per atom in nine of ten, but about one magnetic run in fifty ended in another state."}, "notes": ["A learned potential took the relaxation's first steps, and DFT finished it. No distortion of lower symmetry was looked for, except any that an order of spins or orbitals brings, so the crystal may be unstable against one.", "The values with spin–orbit coupling rest on a further run, with no atom moved. All the others leave it out.", "The hull is built from a list of measured and predicted phases of these elements, in the same method. Most of those were relaxed by a learned potential and then loosely by DFT, which in a few left the potential's cell as it was.", "In our tests the cohesive energies of 22 transition metals missed by 0.4 eV per atom on average, and a compound carries its elements' errors in proportion.", "The states at the Fermi level are averaged over about 0.1 eV.", "A label such as Pd1 counts that element's sites, in the structure's order.", "The formation energy is relative to hcp Hf, fcc Pd (ferromagnetic in r²SCAN, unlike the real metal; the moments lower that metal by about 10 meV per Pd atom) and fcc Ag.", "Our list of phases has no other structure of this formula, so none was compared."], "values": {"formation_energy_eV_per_atom": -0.479, "energy_above_hull_meV_per_atom": 20, "cohesive_energy_eV_per_atom": 4.71, "band_gap_eV": 0.0, "states_at_fermi_level_per_eV_per_atom": 0.79, "unenhanced_sommerfeld_coefficient_mJ_per_K2_per_mol_of_atoms": 1.86, "density_g_per_cm3": 12.24, "volume_Å3_per_atom": 15.68, "magnetic_order": "none", "formation_energy_with_spin_orbit_eV_per_atom": -0.478, "band_gap_with_spin_orbit_eV": 0.0, "states_at_fermi_level_with_spin_orbit_per_eV_per_atom": 0.78, "dimensions_of_bonding": 3, "is_polar": false, "nearest_neighbours_Å": {"Hf–Pd": 2.78, "Pd–Pd": 2.78, "Pd–Ag": 2.81}, "neighbours": {"Hf": "12 Pd (8 at 2.78 and 4 at 2.81 Å) [cuboctahedron]", "Pd1": "8 Pd at 2.78 Å and 4 Hf at 2.81 Å [cuboctahedron]", "Pd2": "4 Ag at 2.81 Å and 8 Pd at 2.84 Å [cuboctahedron]", "Pd3": "2 Hf at 2.78 Å, 8 Pd (2 at 2.78, 4 at 2.81 and 2 at 2.84 Å) and 2 Ag at 2.84 Å [cuboctahedron]", "Ag": "12 Pd (4 at 2.81 and 8 at 2.84 Å) [cuboctahedron]"}, "shortest_distances_of_other_pairs_Å": {"Hf–Hf": 3.97, "Ag–Ag": 3.97, "Hf–Ag": 3.98}, "lowest_mixture_of_other_formulas": [{"formula": "HfPd5", "space_group": "Cmmm", "share_of_atoms": 0.75, "formation_energy_eV_per_atom": -0.64, "structure_is_from": "the Materials Project"}, {"formula": "PdAg", "space_group": "R-3m", "share_of_atoms": 0.25, "formation_energy_eV_per_atom": -0.076, "structure_is_from": "the Materials Project"}], "energy_above_that_mixture_meV_per_atom": 20}, "structure": {"cell": {"a": 3.972, "c": 7.952}, "sites": [["Hf", "1a", 0, 0, 0], ["Pd", "1c", 0.5, 0.5, 0], ["Pd", "1d", 0.5, 0.5, 0.5], ["Pd", "4i", 0, 0.5, 0.2452], ["Ag", "1b", 0, 0, 0.5]], "relaxed_in": "r²SCAN", "before_relaxation": {"source": "a calculated one from the Alexandria database", "space_group": "P4/mmm", "cell": {"a": 4, "c": 8.06}, "sites": [["Hf", "1a", 0, 0, 0], ["Pd", "1c", 0.5, 0.5, 0], ["Pd", "1d", 0.5, 0.5, 0.5], ["Pd", "4i", 0, 0.5, 0.2443], ["Ag", "1b", 0, 0, 0.5]]}}, "notes_on_the_results": {"notes": ["The relaxed crystal is itself among the listed phases, one from Alexandria.", "No lower state came from starting with parallel or opposed spins."]}, "run_times": {"relaxation_and_ground_state": ["The learned potential PET-MAD, first guess at the structure, which DFT may not use (8 atoms): 17 s on 4 vCPUs (AMD EPYC).", "r²SCAN single point, 11 runs (8 atoms): from 8 s (294 k-points, light settings) to 28 s (294 k-points, spin-polarised, light settings) on 4 vCPUs (Intel Xeon), summing to 3.2 min.", "r²SCAN single point (16 atoms, 196 k-points, spin-polarised, light settings): 15 s on 16 vCPUs (Intel Xeon).", "r²SCAN relaxation (8 atoms, 294 k-points, 4 steps): 13 s on 4 vCPUs (Intel Xeon).", "r²SCAN relaxation (8 atoms, 810 k-points, 5 steps): 8 s on 16 vCPUs (AMD EPYC).", "r²SCAN single point with band energies (8 atoms, 384 k-points, bands at 178 k-points): 28 s on 4 vCPUs (Intel Xeon).", "r²SCAN single point with density of states (8 atoms, 144 k-points, 1,152-point k-mesh for the density of states): 23 s on 4 vCPUs (Intel Xeon).", "r²SCAN+SOC single point with density of states (8 atoms, 144 k-points, 1,152-point k-mesh for the density of states): 13 s on 16 vCPUs (AMD EPYC).", "Together these used 28 vCPU-minutes."]}}